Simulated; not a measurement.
{"formula": "KY3F10", "space_group": "Fm-3m", "property": "point defect", "of": {"defect": "F vacancy", "site": ["F", "48h", 0, 0.1659, 0.1659]}, "method": {"name": "DD-RSH-CAM supercell at one k-point, with the atoms held where r²SCAN left them after a search in PBEsol, and corrected for its size", "program": "VASP 6.6.1, with our DFT code for the band gap and the permittivities, and pydefect 0.10.1 for the correction", "known_error": "Seven anion vacancies' levels were 0.2 eV from measured ones on average."}, "notes": ["Charges from +1 to −3 were calculated, in a supercell of 112 atoms whose images lie 11.5 Å apart. There, at one mean-value k-point, away from Γ, VASP relaxed twelve defect structures with PBEsol, and then, with r²SCAN, the best at each charge that the defect held. A relaxation stops, often at its first step in the second functional, once it is predicted to gain under 4 meV more in the first or 8 meV in the second, and that gain is counted. One that runs out of steps may have up to 50 meV left. The size correction (after Kumagai and Oba) uses a static permittivity of 9.4. Of two sites it is on the one that is lowest at a charge of +1, by 0.44 eV in PBEsol. Its other charges were started only there, and on another site its levels may differ.", "The remaining notes are on the crystal's structure and ground state.", "The gap of a halide in r²SCAN is typically 25 to 35% too narrow, by our tests."], "caution": "Some of these results are doubtful; see the notes after them.", "values": {"host_band_gap_eV": 12.86, "stable_charges": [1, 0, -1], "further_charges_may_be_stable": true, "transition_levels": [{"charges": "+1/0", "above_valence_band_eV": 10.3, "below_conduction_band_eV": 2.56}, {"charges": "0/-1", "above_valence_band_eV": 11.04, "below_conduction_band_eV": 1.82}]}, "structure": {"cell": {"a": 11.54}, "sites": [["K", "8c", 0.25, 0.25, 0.25], ["Y", "24e", 0.2599, 0, 0], ["F", "32f", 0.3879, 0.3879, 0.3879], ["F", "48h", 0, 0.1659, 0.1659]], "relaxed_in": "r²SCAN", "starting_structure": "a measured one from the Crystallography Open Database"}, "ground_state": {"method": "r²SCAN", "program": "our DFT code", "energy_above_hull_meV_per_atom": 0, "magnetic_order": "none"}, "notes_on_the_results": {"notes": ["VASP then ran DD-RSH-CAM on five of the defect's structures and on the perfect cell, with the atoms held. Those are the states that were stable in r²SCAN or might become so, and the hybrid hasn't tested any other charge. The valence-band top is the perfect cell's highest level, moved by r²SCAN's step from its k-point to the true top, and the gap of 12.9 eV is DD-RSH-CAM's by our DFT code. DD-RSH-CAM's share of exact exchange falls from 100% at short range to 43% at long range, which is the inverse of the crystal's electronic permittivity, and is half way between at 0.3 Å.", "The study in r²SCAN has these doubts. A charge more negative than −1 would be unusual for this defect, and isn't counted. Whether a charge more negative than −1 is stable isn't known, since that turns on an energy that this method can't give. The hybrid ran only on its structures, so a level beside a charge of −2 isn't settled here either.", "As the Fermi level rises through the gap, the defect's charge seems to go from +1 to 0, then −1, then −2, then −3. (+1/0) lies 10.30 eV above the valence-band top and 2.56 eV below the conduction-band bottom. (0/−1) lies 11.04 eV above the valence-band top and 1.82 eV below the conduction-band bottom. (−1/−2) isn't settled, and came out 11.33 eV above the valence-band top and 1.53 eV below the conduction-band bottom. (−2/−3) isn't settled, and came out 11.83 eV above the valence-band top and 1.04 eV below the conduction-band bottom.", "Counting from the valence-band top, the study from r²SCAN's energies, in HSE06's gap of 9.2 eV, has (+1/0) at 7.33 eV; (0/−1) at 8.13 eV; (−1/−2) at 8.35 eV; (−2/−3) at 8.90 eV. That puts (+1/0) 1.83 eV, (0/−1) 1.04 eV, (−1/−2) 0.81 eV and (−2/−3) 0.26 eV below HSE06's conduction-band bottom. Not all of that study's levels are settled.", "At a charge of +1, its 2 nearest Y (at first 2.20 Å away) move about 0.25 Å outwards. At a charge of 0, with one unpaired electron and 82% of the atoms' spin on two Y, its 2 nearest Y (at first 2.20 Å away) move about 0.05 Å inwards. At a charge of −1, its 2 nearest Y (at first 2.20 Å away) move about 0.1 Å inwards. At a charge of −2, with one unpaired electron and 65% of the atoms' spin on two Y, its 2 nearest Y (at first 2.20 Å away) move about 0.15 Å inwards. At a charge of −3, its 2 nearest Y (at first 2.20 Å away) move about 0.15 Å inwards.", "At a charge of −2 or −3 the defect has more electrons than its kind usually holds. The extra electrons may be trapped on the host's atoms beside it, and no run shows whether they would be lower if trapped far away.", "In the study in r²SCAN, the last electron at a charge of −1 is bound hardly more deeply, if at all, than one that traps itself in the perfect crystal, which gains 1.15 eV with its self-interaction avoided. So it may belong or pass to the host, and that charge may not be stable. In our tests on seven alkali halides, DD-RSH-CAM's gap was within 0.45 eV of the measured one in five, and 0.8 and 1.3 eV too wide in the two fluorides. So this gap may be too wide, and levels may lie nearer one edge or both than is given."]}, "run_times": {"this_property": ["Our DFT code, r²SCAN DFPT permittivity and Born charges with their ground state (28 atoms, 3×3×3 k-mesh, further k-points of its own for the field's response): 13 s on 16 vCPUs (AMD EPYC).", "Our DFT code, RPA@r²SCAN dielectric matrix at one q-point with its ground state (28 atoms, 1 k-point, 1,603 empty bands, 150 eV screening cutoff): 23 s on 16 vCPUs (AMD EPYC).", "Our DFT code, DD-RSH-CAM single point (28 atoms, 16 k-points): 49 s on 16 vCPUs (Intel Xeon).", "Our DFT code, r²SCAN single point (28 atoms, 3×3×3 k-mesh): 7 s on 4 vCPUs (AMD EPYC).", "Our DFT code, HSE06 single point (28 atoms, 16 k-points): 31 s on 16 vCPUs (AMD EPYC).", "Our DFT code, r²SCAN single point with band energies (28 atoms, 4×4×4 k-mesh, bands at 4 k-points): 10 s on 4 vCPUs (AMD EPYC).", "Our DFT code, r²SCAN DFPT Γ-point phonons, permittivity and Born charges with their ground state (28 atoms, 3×3×3 k-mesh, further k-points of its own for the field's response): 38 s on 16 vCPUs (AMD EPYC).", "pydefect, finite-size charge corrections, 17 runs: 2 to 3 s each on 4 vCPUs (AMD EPYC), summing to 40 s.", "Its runs, timed or not, include those on the perfect crystal, and the semilocal search for the defect's structures."]}}